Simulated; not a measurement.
{"formula": "Ag2Al2SnS6", "space_group": "C2/m", "property": "electric field gradients and quadrupole couplings", "method": {"name": "r²SCAN", "program": "dft", "known_error": "In our tests on 74 crystals, 83 quadrupole couplings of various elements lay typically 10% from the measured ones, and within 25% four times in five, though small ones can be far off."}, "notes": ["The gradients are for atoms at rest. Vzz is the tensor's principal value of largest size. A coupling is the size of eQVzz/h, for the isotope's tabulated quadrupole moment Q (Stone, IAEA, INDC(NDS)-0833, 2021). A site's number counts its element's sites in the structure's order.", "Spin–orbit coupling is left out, which can move the gradients at and beside Sn. In our tests it moved some heavy elements' by next to nothing, and Bi's in Bi₂Se₃ by over half.", "The remaining notes are on the crystal's structure and ground state.", "r²SCAN puts Cu's and Ag's filled d levels too high, so such a compound's gap is typically 0.6 to 1.1 eV too narrow, and can close."], "caution": "Some of these results are doubtful; see the notes after them.", "values": {"sites": {"Ag": {"Vzz_1e21_V_per_m2": -20.9, "asymmetry": 0.01}, "Al": {"Vzz_1e21_V_per_m2": 0.84, "asymmetry": 0.2, "Vzz_axis": "towards a neighbouring S", "isotope": "27Al", "quadrupole_coupling_size_MHz": 2.97, "highest_NQR_line_MHz": 0.883}, "Sn": {"Vzz_1e21_V_per_m2": -5.11, "asymmetry": 0.26}, "S1": {"Vzz_1e21_V_per_m2": 6.5, "asymmetry": 0.62, "isotope": "33S", "quadrupole_coupling_size_MHz": 10.9, "highest_NQR_line_MHz": 5.8}, "S2": {"Vzz_1e21_V_per_m2": -3.66, "asymmetry": 0.93, "isotope": "33S", "quadrupole_coupling_size_MHz": 6.14, "highest_NQR_line_MHz": 3.48}}}, "structure": {"cell": {"a": 6.224, "b": 10.714, "c": 7.359, "beta": 98.78}, "sites": [["Ag", "4g", 0, 0.1765, 0], ["Al", "4h", 0, 0.3422, 0.5], ["Sn", "2c", 0, 0, 0.5], ["S", "4i", 0.3753, 0, 0.6885], ["S", "8j", 0.1399, 0.1767, 0.3166]], "relaxed_in": "r²SCAN", "starting_structure": "a calculated one from the Alexandria database"}, "ground_state": {"method": "r²SCAN", "program": "dft", "energy_above_hull_meV_per_atom": 69, "magnetic_order": "none"}, "notes_on_the_results": {"notes": ["By Löwdin's projections, Al's p orbital along the axis of Vzz holds 0.56 electrons, and the two across it 0.57 each on average. These counts move charge from anions to cations, so they compare only between sites with like neighbours, and to about 0.03 electron. In our tests an imbalance of under 0.2 electron followed the gradient poorly.", "Where the asymmetry is near 1, Vzz's sign and axis say little."]}, "run_times": {"this_property": ["r²SCAN single point with electric field gradients (11 atoms, 180 k-points): 11 s on 4 vCPUs (AMD EPYC).", "r²SCAN single point (11 atoms, 180 k-points): 21 s on 4 vCPUs (AMD EPYC).", "Together these used 2.1 vCPU-minutes."]}}